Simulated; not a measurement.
{"formula": "Ag2GeTe2S", "space_group": "Cmc2_1", "property": "point defect", "of": {"defect": "Sb on Ge's site"}, "method": {"name": "DD-RSH-CAM supercell at one k-point, with the atoms held where r²SCAN+rVV10 left them after a search in PBEsol, and corrected for its size", "program": "VASP 6.6.1, with our DFT code for the band gap and the permittivities, and pydefect 0.10.1 for the correction", "known_error": "Seventeen donors' levels were 0.19 eV from measured ones on average, but the six deeper than 0.1 eV were 0.4 off and the worst 1.7."}, "notes": ["Those differ slightly, which adds to the error of any difference between the runs, and can by itself fail a check.", "Only the nearest neighbours are listed, so longer bonds may be left out.", "The remaining notes are on the crystal's structure and ground state.", "r²SCAN+rVV10 puts Cu's and Ag's filled d levels too high, so such a compound's gap is typically 0.6 to 1.1 eV too narrow, and can close."], "caution": "Some of these results are doubtful; see the notes after them.", "structure": {"cell": {"a": 13.102, "b": 7.352, "c": 6.824}, "sites": [["Ag", "8b", 0.1386, 0.1679, 0], ["Ge", "4a", 0, 0.355, 0.4977], ["Te", "8b", 0.1633, 0.1932, 0.3988], ["S", "4a", 0, 0.3616, 0.8517]], "relaxed_in": "r²SCAN+rVV10", "starting_structure": "a calculated one from the Alexandria database"}, "values": {"host_band_gap_eV": 0.79, "stable_charges": [0, -1], "transition_levels": [{"charges": "0/-1", "above_valence_band_eV": null, "below_conduction_band_eV": null}]}, "ground_state": {"method": "r²SCAN+rVV10", "program": "our DFT code", "energy_above_hull_meV_per_atom": 59, "magnetic_order": "none"}, "notes_on_the_results": {"notes": ["Charges from +1 to −1 were calculated, in a supercell of 48 atoms whose images lie 10.0 Å apart. There, at one mean-value k-point, away from Γ, VASP relaxed ten defect structures with PBEsol, and then, with r²SCAN+rVV10, the best at each charge that the defect held. A relaxation stops, often at its first step in the second functional, once it is predicted to gain under 4 meV more in the first or 8 meV in the second, and that gain is counted. One that runs out of steps may have up to 50 meV left. The size correction (after Kumagai and Oba) uses a static permittivity of 12.4 to 16.2 by axis, from our DFT code's perturbation theory with r²SCAN. That functional gives this crystal a direct gap of only 0.48 eV, so the permittivity is a rough one, from a coarse k-mesh that avoids the points of high symmetry.", "VASP then ran DD-RSH-CAM on three of the defect's structures and on the perfect cell, with the atoms held. Those are the states that were stable in r²SCAN or might become so, and the hybrid hasn't tested any other charge. The valence-band top is the perfect cell's highest level, moved by r²SCAN's step from its k-point to the true top, and the gap of 0.8 eV is DD-RSH-CAM's by our DFT code. These values leave out spin–orbit coupling, which narrows the ground state's gap by 0.03 eV. DD-RSH-CAM's share of exact exchange falls from 100% at short range to 8% at long range, which is the inverse of the crystal's electronic permittivity, and is half way between at 0.4 Å.", "A carrier is widely spread in the hybrid. In so small a cell its exchange with itself and the size correction then make its level too deep, so that isn't settled. In our tests such acceptors came out 0.15 to 0.35 eV deeper than measured.", "As the Fermi level rises through the gap, the defect's charge goes from 0 to −1. (0/−1) isn't settled, and came out 0.14 eV above the valence-band top and 0.66 eV below the conduction-band bottom. No positive state was found to be stable in the gap (though the crossing (+1/0) lies only 0.02 eV inside the valence band).", "Counting from the valence-band top, the study from r²SCAN+rVV10's energies, in HSE06's gap of 0.7 eV, has (0/−1) shallow, about 0.052 eV from the valence-band top by a hydrogen-like model. Not all of that study's levels are settled.", "At a charge of 0, with one unpaired electron, it has 2 S at 2.63 to 2.79 Å and 2 Te at 2.82 to 2.85 Å, where Ge had 2 S at 2.31 to 2.42 Å and 2 Te at 2.54 Å, and lies 0.6 Å off the site, and one S atom has moved 0.8 Å away from the defect's site. At a charge of −1, it has 2 S at 2.64 to 2.78 Å and 2 Te at 2.83 Å, where Ge had 2 S at 2.31 to 2.42 Å and 2 Te at 2.54 Å, and lies 0.6 Å off the site, and one S atom has moved 0.8 Å away from the defect's site.", "At a charge of 0 a carrier has a wide orbital, which in so small a cell gains up to 0.14 eV too much by exchange with itself, so it may be bound that much less."]}, "run_times": {"this_property": ["Our DFT code, r²SCAN DFPT permittivity and Born charges with their ground state (12 atoms, 120 k-points, further k-points of its own for the field's response): 9.4 min on 4 vCPUs (Intel Xeon 6975P-C).", "Our DFT code, RPA@r²SCAN dielectric matrix at one q-point with its ground state (12 atoms, 4 k-points, 1,371 empty bands, 150 eV screening cutoff): 42 s on 16 vCPUs (AMD EPYC).", "Our DFT code, DD-RSH-CAM single point, 2 runs (12 atoms, 48 k-points): 1.9 to 4.0 min each on 16 vCPUs (AMD EPYC).", "Our DFT code, DD-RSH-CAM's screened stand-in single point with band energies (12 atoms, 48 k-points, bands at 5 k-points): 4.3 min on 16 vCPUs (AMD EPYC).", "Our DFT code, r²SCAN single point, 2 runs (12 atoms): 17 s (36 k-points) and 28 s (120 k-points) on 4 vCPUs (AMD EPYC).", "Our DFT code, r²SCAN single point with band energies, 2 runs (12 atoms, 72 k-points): 29 s (bands at 22 k-points) and 3.0 min (bands at 86 k-points) on 4 vCPUs (AMD EPYC).", "Our DFT code, HSE06 single point with band energies, 2 runs (12 atoms, 48 k-points): 3.8 min (bands at 4 k-points) and 3.8 min (bands at 5 k-points) on 16 vCPUs (AMD EPYC).", "Our DFT code, HSE06 single point (12 atoms, 48 k-points): 2.4 min on 16 vCPUs (AMD EPYC).", "Our DFT code, r²SCAN single point with band energies (12 atoms, 64 k-points, bands at 4 k-points): 19 s on 4 vCPUs (AMD EPYC).", "Our DFT code, r²SCAN DFPT permittivity and Born charges with their ground state (12 atoms, 36 k-points): 4.6 min on 16 vCPUs (AMD EPYC).", "Our DFT code, r²SCAN DFPT Γ-point phonons with their ground state (12 atoms, 36 k-points): 36 min on 16 vCPUs (AMD EPYC).", "pydefect, finite-size charge corrections, 12 runs: 2 to 3 s each on 4 vCPUs, summing to 32 s.", "Its runs, timed or not, include those on the perfect crystal, and the semilocal search for the defect's structures."]}}